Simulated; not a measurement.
{"formula": "AgPb4O4Cl", "space_group": "P4/n", "property": "Raman spectrum", "method": {"name": "harmonic modes at Γ, from force constants by displacements in r²SCAN+rVV10, and Born charges and Raman tensors by perturbation theory in r²SCAN, with Placzek's formula for a powder's areas at 532 nm and 300 K, off resonance", "program": "The DFT code, with our own scripts for the modes, their symmetries and their areas", "known_error": "In our tests on 40 insulators, half of 110 measured Raman lines were met within 1.4%, and nine in ten within 7%; the line of largest area was the one that is measured strongest in 8 of 10 crystals (whose spectra we took from memory), and no efficiency was set against a measured one."}, "notes": ["Strongest means of largest area. Widths aren't calculated, and a narrow line may stand taller.", "Only a few kinds of bond are examined in naming a mode's motion, so it may also stretch others.", "The vibrations are calculated without spin–orbit coupling, which can shift them with such heavy atoms.", "The remaining notes are on the crystal's structure and ground state.", "r²SCAN+rVV10 puts Cu's and Ag's filled d levels too high, so such a compound's gap is typically 0.8 to 1.5 eV too narrow, and can close.", "With spin–orbit coupling a gap in r²SCAN+rVV10 is usually too narrow, so it needn't be nearer the real one than the gap without."], "caution": "Some of these results are doubtful; see the notes after them.", "structure": {"origin_choice": 2, "cell": {"a": 8.156, "c": 6.251}, "sites": [["Ag", "2c", 0.25, 0.25, 0.0873], ["Pb", "8g", 0.063, 0.603, 0.2357], ["O", "8g", 0.0069, 0.8412, 0.081], ["Cl", "2c", 0.25, 0.25, 0.4943]], "relaxed_in": "r²SCAN+rVV10", "starting_structure": "a measured one from the Crystallography Open Database"}, "values": {"lines_allowed_by_symmetry": 22, "strongest_line_cm-1": 150, "strongest_line_percent_of_area": 46, "strongest_line_efficiency_1e-9_per_cm_per_sr": 1300, "total_efficiency_1e-9_per_cm_per_sr": 2900, "lines": [{"frequency_cm-1": 49, "symmetry": "Bg", "area_percent_of_strongest": null, "kinetic_energy_and_motion": "Pb 97%"}, {"frequency_cm-1": 53, "symmetry": "Eg", "area_percent_of_strongest": 6, "kinetic_energy_and_motion": "Pb 87%"}, {"frequency_cm-1": 53, "symmetry": "Ag", "area_percent_of_strongest": 12, "kinetic_energy_and_motion": "Pb 48%, Ag 42%"}, {"frequency_cm-1": 70, "symmetry": "Eg", "area_percent_of_strongest": 10, "kinetic_energy_and_motion": "Ag 57%, Pb 37%"}, {"frequency_cm-1": 77, "symmetry": "Bg", "area_percent_of_strongest": 5, "kinetic_energy_and_motion": "Pb 75%, O 25%"}, {"frequency_cm-1": 80, "symmetry": "Ag", "area_percent_of_strongest": 8, "kinetic_energy_and_motion": "Pb 98%"}, {"frequency_cm-1": 86, "symmetry": "Eg", "area_percent_of_strongest": 3, "kinetic_energy_and_motion": "Pb 79%, Ag 18%"}, {"frequency_cm-1": 88, "symmetry": "Ag", "area_percent_of_strongest": 2, "kinetic_energy_and_motion": "Pb 54%, Ag 40%"}, {"frequency_cm-1": 115, "symmetry": "Eg", "area_percent_of_strongest": 15, "kinetic_energy_and_motion": "Cl 93%"}, {"frequency_cm-1": 125, "symmetry": "Bg", "area_percent_of_strongest": 5, "kinetic_energy_and_motion": "Pb 64%, O 36%"}, {"frequency_cm-1": 146, "symmetry": "Bg", "area_percent_of_strongest": 6, "kinetic_energy_and_motion": "Pb 59%, O 41%"}, {"frequency_cm-1": 146, "symmetry": "Eg", "area_percent_of_strongest": 1, "kinetic_energy_and_motion": "Pb 87%"}, {"frequency_cm-1": 150, "symmetry": "Ag", "area_percent_of_strongest": 100, "kinetic_energy_and_motion": "Pb 93%"}, {"frequency_cm-1": 194, "symmetry": "Ag", "area_percent_of_strongest": 2, "kinetic_energy_and_motion": "Cl 86%"}, {"frequency_cm-1": 216, "symmetry": "Eg", "area_percent_of_strongest": 3, "kinetic_energy_and_motion": "O 92%"}, {"frequency_cm-1": 284, "symmetry": "Ag", "area_percent_of_strongest": 31, "kinetic_energy_and_motion": "O 95%"}, {"frequency_cm-1": 356, "symmetry": "Bg", "area_percent_of_strongest": 2, "kinetic_energy_and_motion": "O 97%; stretches Pb–O"}, {"frequency_cm-1": 362, "symmetry": "Eg", "area_percent_of_strongest": 3, "kinetic_energy_and_motion": "O 98%; stretches Pb–O"}, {"frequency_cm-1": 377, "symmetry": "Ag", "area_percent_of_strongest": 3, "kinetic_energy_and_motion": "O 98%; stretches Pb–O"}, {"frequency_cm-1": 481, "symmetry": "Ag", "area_percent_of_strongest": 2, "kinetic_energy_and_motion": "O 98%; stretches Pb–O"}, {"frequency_cm-1": 534, "symmetry": "Eg", "area_percent_of_strongest": 1, "kinetic_energy_and_motion": "O 98%; stretches Pb–O"}, {"frequency_cm-1": 555, "symmetry": "Bg", "area_percent_of_strongest": "<1", "kinetic_energy_and_motion": "O 98%; stretches Pb–O"}], "optical_modes_by_where_symmetry_allows_them": {"Raman": "8Ag + 6Bg + 8Eg", "infrared": "7Au + 7Eu", "neither Raman nor infrared": "6Bu"}, "mean_electronic_permittivity": 5.33}, "ground_state": {"method": "r²SCAN+rVV10", "program": "dft", "energy_above_hull_meV_per_atom": 11, "magnetic_order": "none"}, "notes_on_the_results": {"notes": ["Its lines under 50 cm⁻¹ aren't counted among the strongest, in the shares or in the efficiencies. They lie close to the laser's own line, and their areas go nearly as the inverse square of an unsure frequency. As calculated, and in percent of the strongest line above 50 cm⁻¹, the area is 4 at 49 cm⁻¹.", "In the vibration at 150 cm⁻¹, with the largest move of an atom taken as 0.1 Å, the first-order changes of length include +0.04 to +0.09 Å for Pb–O (2.22 to 2.27 Å long, and changing most at 2.27), +0.06 Å for Ag–O (2.46 Å long) and +0.02 Å for Ag–Cl (2.54 Å long).", "With a least direct gap of only 2.88 eV in r²SCAN+rVV10, the Raman strengths are rough, and in our test a gap of 1.2 eV gave ZnO the wrong strongest line. They grow fast as a gap narrows, so any error in the gap shows in them, and a laser of 2.33 eV that is near the real gap, or above it, gives other strengths, by resonance.", "A separate calculation of its harmonic spectrum, by frozen waves, found no imaginary mode at its own wavevectors."]}, "run_times": {"this_property": ["r²SCAN+rVV10 finite-difference Γ-point phonons with their ground state (20 atoms, 48 k-points): 1.7 min on 16 vCPUs (AMD EPYC).", "r²SCAN DFPT permittivity and Born charges with their ground state (20 atoms, 48 k-points, further k-points of its own for the field's response): 18 s on 16 vCPUs (AMD EPYC).", "r²SCAN DFPT Raman tensors and χ⁽²⁾ with their ground state (20 atoms, 36 k-points, further k-points of its own for the field's response): 3.6 min on 16 vCPUs (Intel Xeon).", "Together these used 89 vCPU-minutes."]}}